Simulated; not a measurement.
{"formula": "SiO2", "space_group": "C222", "property": "electronic permittivity and Born charges", "method": {"name": "HSE06 perturbation theory, with the ions held, on the structure from r²SCAN", "program": "dft", "known_error": "In our tests of HSE06 on 19 crystals without moments, the electronic permittivity was typically 2% from the measured one, and at worst 35% too low."}, "notes": ["The indices and the reflectance, at normal incidence, hold well below the gap and above the vibrations, and the polarisability is by Clausius and Mossotti's relation. A single permittivity is a mean over directions, and the single index and the reflectance follow from the mean electronic permittivity. The principal indices are listed lowest first, and the birefringence is their spread.", "Tensors have x along a and y in the plane of a and b, and a Born tensor is that of the atom at its site's listed position, with a row for each direction of the field. An element's sites are numbered in the structure's order.", "The structure's stability wasn't tested in HSE06.", "The remaining notes are on the crystal's structure and ground state.", "The gap in r²SCAN is typically 20 to 30% too narrow, by our tests."], "caution": "The crystal's structure or ground state is in some doubt; see the notes after the results.", "values": {"electronic_permittivity": 1.93, "refractive_index": 1.39, "principal_refractive_indices": [1.376, 1.387, 1.399], "birefringence": 0.022, "reflectance_below_the_gap": 0.026, "electronic_polarisability_Å3_per_formula_unit": 2.95, "electronic_permittivity_tensor": [[1.93, 0, 0], [0, 1.89, 0], [0, 0, 1.96]], "born_charges_e": [{"site": "Si1", "mean": 3.19, "tensor": [[3.22, 0.05, 0.28], [-0.11, 2.98, -0.15], [-0.14, 0.12, 3.35]]}, {"site": "Si2", "mean": 3.26, "tensor": [[3.64, 0.3, 0.34], [0.24, 2.79, 0.14], [-0.12, -0.1, 3.34]]}, {"site": "Si3", "mean": 3.36, "tensor": [[2.85, 0.34, -0.21], [0.2, 3.87, 0.16], [0.21, -0.01, 3.37]]}, {"site": "Si4", "mean": 3.23, "tensor": [[3.34, 0.46, -0.28], [0.55, 3.0, -0.14], [0.23, 0.1, 3.34]]}, {"site": "O1", "mean": -1.72, "tensor": [[-0.89, 0, 0], [0, -3.21, -0.37], [0, -0.22, -1.06]]}, {"site": "O2", "mean": -1.6, "tensor": [[-2.72, 0, -0.35], [0, -1.02, 0], [-0.21, 0, -1.05]]}, {"site": "O3", "mean": -1.66, "tensor": [[-3.01, 0, -0.42], [0, -0.93, 0], [-0.22, 0, -1.05]]}, {"site": "O4", "mean": -1.56, "tensor": [[-1.74, 0.68, 0], [0.55, -1.85, 0], [0, 0, -1.09]]}, {"site": "O5", "mean": -1.59, "tensor": [[-1.12, -0.17, -0.05], [-0.04, -2.57, -0.01], [0.03, -0.01, -1.07]]}, {"site": "O6", "mean": -1.63, "tensor": [[-1.61, -0.29, -0.77], [-0.31, -0.97, -0.36], [-0.73, -0.33, -2.3]]}, {"site": "O7", "mean": -1.62, "tensor": [[-1.36, 0.18, -0.62], [0.23, -1.22, 0.42], [-0.7, 0.42, -2.28]]}, {"site": "O8", "mean": -1.63, "tensor": [[-1.32, 0.19, 0.64], [0.22, -1.24, -0.38], [0.73, -0.41, -2.33]]}, {"site": "O9", "mean": -1.63, "tensor": [[-1.59, -0.36, 0.79], [-0.38, -1.04, 0.33], [0.72, 0.29, -2.26]]}, {"site": "O10", "mean": -1.67, "tensor": [[-1.85, -1.06, 0.01], [-1.06, -2.1, 0.06], [0.01, 0.03, -1.05]]}]}, "measured": ["Measured on SiO2 (amorphous): electronic permittivity 2.25.", "Measured on SiO2 (α-quartz, P3121): electronic permittivity 2.4.", "Measured on SiO2 (amorphous): electronic permittivity 2.1.", "Measured on SiO2 (amorphous): refractive index 1.46 (infrared).", "Measured on SiO2 (amorphous): refractive index 1.46 (glass).", "Measured on SiO2 (quartz, P3121): refractive index 1.553 (at 589.3 nm, 293 K).", "Measured on SiO2 (quartz, P3121): size of the birefringence 0.009 (amethyst quartz).", "Measured on SiO2 (quartz, P3121): size of the birefringence 0.009 (approximate value)."], "structure": {"cell": {"a": 16.459, "b": 20.191, "c": 5.041}, "sites": [["Si", "8l", 0.0927, 0.1204, 0.5584], ["Si", "8l", 0.0922, 0.2782, 0.5646], ["Si", "8l", 0.1857, 0.0756, 0.0547], ["Si", "8l", 0.1883, 0.3113, 0.066], ["O", "4e", 0.2106, 0, 0], ["O", "4h", 0, 0.0998, 0.5], ["O", "4h", 0, 0.2988, 0.5], ["O", "4k", 0.25, 0.25, 0.0344], ["O", "8l", 0.1037, 0.1994, 0.5276], ["O", "8l", 0.1135, 0.3008, 0.8631], ["O", "8l", 0.1136, 0.0984, 0.8575], ["O", "8l", 0.1535, 0.0836, 0.3556], ["O", "8l", 0.1536, 0.3152, 0.3643], ["O", "8l", 0.2348, 0.3796, 0.0033]], "relaxed_in": "r²SCAN", "starting_structure": "a calculated one from the Materials Project"}, "ground_state": {"method": "r²SCAN", "program": "dft", "energy_above_hull_meV_per_atom": 13, "magnetic_order": "none"}, "notes_on_the_results": {"notes": ["The remaining notes are on the crystal's structure and ground state.", "The crystal lies 13 meV per atom above another structure of this formula, a measured one (COD 9005017) in space group P3_221."]}, "run_times": {"this_property": ["HSE06 single point (48 atoms, 4 k-points): 77 s on 16 vCPUs (Intel Xeon).", "HSE06 DFPT permittivity and Born charges with their ground state (48 atoms, 4 k-points, further k-points of its own for the field's response): 2.4 min on 32 vCPUs (Intel Xeon).", "Together these used 97 vCPU-minutes."]}}